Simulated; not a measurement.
{"formula": "V2ZnN", "space_group": "P6_3/mmc", "property": "magnetic ground state among collinear orders", "method": {"name": "r²SCAN", "program": "dft", "known_error": "On metals of V to Ni other than oxides and halides in our tests, it told rightly whether a magnet has a net moment or is an antiferromagnet in 82 of 96, made strong magnets' net moments 14% too large on average, and gave moments to 13 of 22 that have no magnetic order. Its competing phases and elements may have used any of our builds. Put on one zero, their energies agreed within 0.13 meV per atom in nine of ten, but about one magnetic run in fifty ended in another state."}, "notes": ["The moments are spins alone, and a site's is that within a sphere whose radius is about 0.4 of its atom's shortest bond.", "Plain r²SCAN's moments in the antiferromagnetic metals that we tested were about right where the measured ones are large, but 1 to 2 μB too high where those are about 2 μB or less. Plain r²SCAN also gives moments, small or large, to many metals that have no magnetic order."], "caution": "Some of these results are doubtful; see the notes after them.", "structure": {"cell": {"a": 2.865, "c": 13.05}, "sites": [["V", "4f", "1/3", "2/3", 0.5848], ["Zn", "2c", "1/3", "2/3", 0.25], ["N", "2a", 0, 0, 0]], "relaxed_in": "r²SCAN", "starting_structure": "a calculated one from the Open Quantum Materials Database"}, "values": {"magnetic_order": "antiferromagnetic", "kind_of_order_is_decided_in_this_method": true, "net_moment_μB_per_formula_unit": 0.0, "site_moments_μB": {"V": [0.69, -0.69]}, "list_of_orders": [{"order": "the ground state's order (spins opposed in 1/3 of the V–V pairs at 2.71 Å, all at 3.95 Å and all at 4.31 Å)", "energy_meV_per_magnetic_atom": -11.9}, {"order": "spins opposed in all of the V–V pairs at 2.71 Å, all at 3.95 Å and all at 4.31 Å (0.3 μB on V)", "energy_meV_per_magnetic_atom": -1.1}, {"order": "spins opposed in 1/3 of the V–V pairs at 2.71 Å, all at 3.95 Å and none at 4.31 Å (0.2 μB on V)", "energy_meV_per_magnetic_atom": -1.0}, {"order": "spins opposed in 2/3 of the V–V pairs at 2.71 Å, none at 3.95 Å and all at 4.31 Å (0.2 μB on V)", "energy_meV_per_magnetic_atom": -1.0}, {"order": "no moments", "energy_meV_per_magnetic_atom": 0}]}, "ground_state": {"method": "r²SCAN", "program": "dft", "energy_above_hull_meV_per_atom": 64}, "notes_on_the_results": {"notes": ["By their coarse meshes of k-points, the list's energies can be several meV off.", "Spins are opposed in 1/3 of the V–V pairs at 2.76 Å and in 2/3 at 2.87 Å. The pairs that N bridges at over 140° are V–N–V at 3.98 Å (180°), all opposed.", "This is the lowest state found from 11 collinear starts. The list's distances and energies, per V, are from rougher runs with fewer k-points, on the structure relaxed from parallel spins. With the two compared states relaxed and with the full k-points, this state lies 17.4 meV per V below the state without moments. The list leaves out further states, from −0.5 up."]}}